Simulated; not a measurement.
{"formula": "Hf4SnS8", "space_group": "R-3m", "property": "Bader charges", "method": {"name": "r²SCAN, with Bader's analysis of the density", "program": "our DFT code", "known_error": "In our tests on over 100 crystals, our DFT code's and VASP's mean charges of an element differed by 0.01 e in the median, and by about 0.3 e at most, in perchlorates, where our DFT code's match a calculation with all the electrons."}, "notes": ["Sites are numbered by element in the order of the structure's list, and are given only where an element's atoms differ by 0.05 e or more.", "A Bader charge is not an oxidation state: in a salt it's usually smaller, and in an alloy it also counts how the atoms share the space.", "Our own script averages the atoms' charges, and gives any maximum of the density on a bond between two like atoms of a non-metal or metalloid to those atoms.", "Electrons between the atoms, as in an electride, count as an atom's unless the density has a maximum there.", "The values leave out spin–orbit coupling."], "structure": {"cell": {"a": 7.2, "c": 20.687}, "sites": [["Hf", "3a", 0, 0, 0], ["Hf", "9e", 0.5, 0, 0], ["Sn", "3b", 0, 0, 0.5], ["S", "6c", 0, 0, 0.263], ["S", "18h", 0.1666, 0.8334, 0.0729]], "relaxed_in": "r²SCAN", "starting_structure": "a calculated one from the Alexandria database"}, "values": {"mean_charges_e": {"Hf": 2.1, "Sn": 1.29, "S": -1.21}, "charges_of_unlike_sites_e": {"Hf1": 2.05, "Hf2": 2.12}, "mean_basin_volumes_Å3": {"Hf": 12.5, "Sn": 22.2, "S": 29.0}}, "ground_state": {"method": "r²SCAN", "program": "our DFT code", "energy_above_hull_meV_per_atom": 108, "magnetic_order": "none"}, "run_times": {"this_property": ["Our DFT code, r²SCAN single point with Bader charges (13 atoms, 7×7×7 k-mesh): 47 s on 4 vCPUs (AMD EPYC)."]}}